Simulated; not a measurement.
{"step": "SiHOH* → OH* + SiH*", "face": "tetragonal MoSi₂(112)", "about": "Part of a network of reactions for the thermal atomic layer deposition of MoSi2 on itself. The slab was cut from the crystal at rev-vdW-DF2's lattice (a = 3.215, c = 7.867 Å), and is 8.3 Å thick, with its lowest 57% of atoms held and Si outermost. In rev-vdW-DF2 it had the lowest surface energy of 19 endings of 9 low-index faces that aren't polar, each in its smallest cell, at chemical potentials midway between those of the film's equilibria with its two neighbouring solids. In rev-vdW-DF2's tests of this slab with Cl, CO and an adatom, a finer k-mesh than the energies' moved an energy of adsorption by up to 0.02 eV (1.8%), a wider cell (where the site was the same) by 0.03 eV (2.3%), and more held layers by 0.09 eV (7.4%), where the percentages are of those energies' mean size. Its outer atoms shift off their symmetric places, in patterns that lie within 0.02 eV a cell of one another. The film is taken to be this form of the crystal, though it may grow in another, or be amorphous.", "method": "Plane-wave PAW DFT in our DFT code. rev-vdW-DF2 made the structures and vibrations, from starts that learned potentials proposed, and r²SCAN+rVV10, optB88-vdW and RPBE are single points on those structures. optB88-vdW is close kin to rev-vdW-DF2, so their agreement shows little, and RPBE has no dispersion, so it binds large fragments too weakly. A star marks what is adsorbed. Each fragment is alone in its cell on a clean face, where a film that grows is crowded and rough. Energies are electronic, with no zero-point energy unless they say so. The slab is Mo24Si60, with its lowest 48 atoms held, in a cell of 1.24 nm² by 25 Å, with a dipole correction. Its k-mesh is 2×2 shifted for structures and 3×3 for energies, which are extrapolated from a Gaussian smearing of 0.2 eV. Each energy had a search for lower electronic states. rev-vdW-DF2's also tested for a magnet, and the other methods have spin only where it found one. Wavenumbers are with the slab held still, so by the reduced mass the stretch of a bond to one of its atoms is too low, by up to about half where that atom is much the lighter. Reactants and products are each at their lowest found, and apart, from runs that aren't among those timed here. Atoms count as bonded within 1.22 times the sum of their covalent radii plus 0.1 Å, and hollows of different stacking aren't told apart.", "search": "The learned potential PET-MAD began 18 scans and 40 guesses with the bonds half made, and refined the lowest, which it also tried at 24 other places. Another learned potential climbed from 32 copies of the lowest tops. DFT tried 4 of the lowest paths, and a lower one may exist. Moves between sites and conformers are taken to be faster than the step. One calculator jumped between all these structures, which is the likely cause of any warning on its trajectory's energy.", "known_errors": ["Against 15 barriers of small molecules on Ru, Rh, Ir and NiAl, derived from measurements (three are those of functionals that match molecular beams, one of them RPBE), the mean absolute error was 0.41 eV (46% of the mean size) in rev-vdW-DF2, 0.50 (55%) in r²SCAN+rVV10, 0.35 (39%) in optB88-vdW and 0.16 (18%) in RPBE. On average rev-vdW-DF2 put the 7 from the gas 0.56 eV (77%) too low, the 5 splittings on the surface 0.29 eV (31%) too low and the 3 recombinations 0.28 eV (22%) too high. In rev-vdW-DF2, 29 differences between them of over 0.2 eV (0.87 on average) were 58% off, and 86% had the right sign. So rev-vdW-DF2 missed our pass mark (0.2 eV and 25%, with differences under 50% off and 85% right in sign). RPBE met it. Trends between faces are barely tested. No measured case had a halogen, a precursor or a large ligand, or was on Mo or a silicide.", "A random 162 steps were searched again on PET-MAD alone, about three times as hard and from another seed. In rev-vdW-DF2 its top was over 0.1 eV lower (about 14% of a typical barrier) in 24, and that much higher in 11. Only 10 of the lower ones were converged saddles that lead to the products, and those were at most 0.5 eV lower.", "As a test of the program alone, VASP made r²SCAN+rVV10 single points on the same structures for 1099 steps of smaller fragments without spin. Its barriers differed from our DFT code's by a mean 0.004 eV (0.6% of their mean size), and by at most 0.03."], "outcome": "The top is a saddle that was converged on DFT's forces, with a negative curvature along its mode. DFT relaxations from its two sides gave the structures before and after it. Those could stop at 0.05 eV/Å, so either may be a shelf and no true minimum.", "top_above_the_reactants_eV": {"rev-vdW-DF2": 0.38, "r²SCAN+rVV10": 0.47, "optB88-vdW": 0.4, "RPBE": 0.4, "range": "0.09 eV, 22% of their mean size (0.09 eV without RPBE)"}, "reaction_energy_eV": {"rev-vdW-DF2": -0.31, "r²SCAN+rVV10": -0.38, "optB88-vdW": -0.22, "RPBE": -0.36, "range": "0.16 eV, 50% of their mean size (0.16 eV without RPBE)", "signs": "agree"}, "rates": {"about": "By transition-state theory, at kT/h over the highest in free energy of the top and the two sides, with no tunnelling, diffusion or count of equivalent paths. Where two fragments meet, a constant is per site, and is to be multiplied by both coverages. The adsorbate's atoms vibrate harmonically on a rigid slab, with imaginary modes and those under 50 cm⁻¹ raised to that, which understates the entropy of what is loosely bound.", "°C": [200, 300, 400], "forward": {"rev-vdW-DF2_zero_point_change_to_the_top_eV": -0.02, "rev-vdW-DF2_prefactor_over_the_top_at_300_°C_per_s": "2.5e+12", "log10_rate_constant_per_s": {"rev-vdW-DF2": [8.6, 9.2, 9.7], "r²SCAN+rVV10": [7.6, 8.5, 9.1], "optB88-vdW": [8.3, 9.0, 9.6], "RPBE": [8.3, 9.0, 9.6], "range": [1.0, 0.7, 0.6], "range_without_RPBE": [1.0, 0.7, 0.6]}}, "backward": {"rev-vdW-DF2_zero_point_change_to_the_top_eV": 0.01, "rev-vdW-DF2_prefactor_over_the_top_at_300_°C_per_s": "3.0e+12", "log10_rate_constant_per_s": {"rev-vdW-DF2": [5.0, 6.3, 7.2], "r²SCAN+rVV10": [3.3, 4.9, 6.0], "optB88-vdW": [5.7, 6.9, 7.7], "RPBE": [4.2, 5.7, 6.7], "range": [2.4, 2.0, 1.7], "range_without_RPBE": [2.4, 2.0, 1.7]}}}, "in_rev-vdW-DF2": {"apart": {"SiHOH*": "Si to 1 Mo and 1 Si", "OH*": "O to 1 Si", "SiH*": "Si to 1 Mo and 4 Si"}, "along_the_path": {"before": {"eV_against_the_top_on_the_structures_mesh": -0.24, "parting_O1–Si3_Å": 1.68, "bonded": "Si to 1 Mo and 2 Si"}, "top": {"eV_against_the_top_on_the_structures_mesh": 0.0, "parting_O1–Si3_Å": 1.77, "bonded": "O to 1 Si; Si to 1 Mo and 3 Si"}, "after": {"eV_against_the_top_on_the_structures_mesh": -0.84, "parting_O1–Si3_Å": 3.25, "bonded": "O to 1 Si; Si to 1 Mo and 2 Si"}}, "at_the_top": {"bonds_to_the_slab_Å": {"O1–Si(s)": [2.28], "Si3–Si(s)": [2.39, 2.71, 2.93], "Si3–Mo(s)": [2.49]}, "own_bonds_Å": {"O1–H2": 0.98, "O1–Si3": 1.77, "Si3–H4": 1.5}, "bader_charge_e": -0.15, "bader_charges_e": {"O1": -1.36, "H2": 0.56, "Si3": 1.29, "H4": -0.64}, "work_function_eV": {"clean": 4.58, "with_it": 4.14}, "d_band_centre_of_the_bonded_atoms_when_clean_eV": -0.28, "largest_move_of_a_slab_atom_Å": 0.38, "wavenumbers_cm-1": "119i 85 192 241 316 372 490 615 759 904 2080 3589", "structure_Å": "O1 0.00 0.00 1.94; H2 -0.25 -0.10 2.88; Si3 0.36 1.60 1.27; H4 -0.38 2.49 2.22; Si(s) -0.86 -0.72 -0.05; Mo(s) 0.36 1.11 -1.17; Si(s) -0.47 3.48 -0.50; Si(s) 2.37 2.46 0.29"}}, "doubts": ["Some of these results are doubtful; see the notes after them."], "notes_on_the_results": {"doubts": ["SiH* moves distant atoms of the slab by up to 0.42 Å, so its energy may include a change of the face itself."]}, "run_times": ["a search for a fragment's poses with the learned potential PET-MAD (88 atoms): 257 s on 16 vCPUs (AMD EPYC).", "a search for a step's saddles with the learned potential PET-MAD (88 atoms): 1,085 s on 16 vCPUs (AMD EPYC).", "rev-vdW-DF2 search for a saddle and its ends in our DFT code, with the learned potential PET-MAD choosing the steps, 2 runs (88 atoms): 482 to 760 s each on 16 vCPUs (AMD EPYC).", "rev-vdW-DF2 relaxation of a slab in our DFT code (84 atoms): 23 s on 16 vCPUs (AMD EPYC).", "rev-vdW-DF2 single point on a slab in our DFT code, with a search for lower electronic states, 3 runs (84 to 88 atoms): 16 to 235 s each on 16 vCPUs (AMD EPYC).", "r²SCAN+rVV10 single point on a slab in our DFT code, with a search for lower electronic states, 2 runs (84 to 88 atoms): 92 to 147 s each on 16 vCPUs (AMD EPYC).", "optB88-vdW single point on a slab in our DFT code, with a search for lower electronic states, 2 runs (84 to 88 atoms): 29 to 44 s each on 16 vCPUs (AMD EPYC).", "RPBE single point on a slab in our DFT code, with a search for lower electronic states, 2 runs (84 to 88 atoms): 41 to 48 s each on 16 vCPUs (AMD EPYC).", "searches for saddles and their ends with a learned potential, and not DFT (88 atoms): 18 s on one shared H100.", "rev-vdW-DF2 force constants of an adsorbate by finite differences in our DFT code (88 atoms): 372 s on 16 vCPUs (AMD EPYC)."]}